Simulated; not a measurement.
{"formula": "SrRu2BP", "space_group": "I4mm", "property": "electric field gradients and quadrupole couplings", "method": {"name": "r²SCAN", "program": "dft", "known_error": "In our tests on 74 crystals, 83 quadrupole couplings of various elements lay typically 10% from the measured ones, and within 25% four times in five, though small ones can be far off."}, "notes": ["The gradients are for atoms at rest. Vzz is the tensor's principal value of largest size. A coupling is the size of eQVzz/h, for the isotope's tabulated quadrupole moment Q (Stone, IAEA, INDC(NDS)-0833, 2021)."], "caution": "Some of these results are doubtful; see the notes after them.", "values": {"sites": {"Sr": {"Vzz_1e21_V_per_m2": -8.44, "asymmetry": 0.0, "isotope": "87Sr", "quadrupole_coupling_size_MHz": 62.2, "highest_NQR_line_MHz": 10.4}, "Ru": {"Vzz_1e21_V_per_m2": 12.3, "asymmetry": 0.16, "isotope": "101Ru", "quadrupole_coupling_size_MHz": 137, "highest_NQR_line_MHz": 40.9}, "B": {"Vzz_1e21_V_per_m2": 1.94, "asymmetry": 0.0, "Vzz_axis": "along c", "isotope": "11B", "quadrupole_coupling_size_MHz": 1.9, "highest_NQR_line_MHz": 0.95}, "P": {"Vzz_1e21_V_per_m2": -0.89, "asymmetry": 0.0}}}, "structure": {"cell": {"a": 4.021, "c": 10.746}, "sites": [["Sr", "2a", 0, 0, 0], ["Ru", "4b", 0, 0.5, 0.2416], ["B", "2a", 0, 0, 0.6781], ["P", "2a", 0, 0, 0.3416]], "relaxed_in": "r²SCAN", "starting_structure": "a calculated one from the Open Quantum Materials Database"}, "ground_state": {"method": "r²SCAN", "program": "dft", "energy_above_hull_meV_per_atom": 0, "magnetic_order": "none"}, "notes_on_the_results": {"notes": ["By Löwdin's projections, B's p orbital along the axis of Vzz holds 0.66 electrons, and the two across it 0.88 each on average. These counts move charge from anions to cations, so they compare only between sites with like neighbours, and to about 0.03 electron. In our tests such counts followed large changes of a gradient, but not always those of about 10%.", "At Sr, Ru and P, a coarser mesh of k-points may change the gradient by up to a quarter, or by 0.04 × 10²¹ V/m² where it is small."]}, "run_times": {"this_property": ["r²SCAN single point with electric field gradients, 2 runs (5 atoms): 17 s (2,048 k-points) and 26 s (4,608 k-points) on 4 vCPUs (AMD EPYC).", "r²SCAN single point (5 atoms, 972 k-points): 13 s on 4 vCPUs (AMD EPYC).", "Together these used 3.7 vCPU-minutes."]}}